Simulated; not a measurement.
{"formula": "K2NaTlCl6", "space_group": "P2_1/c", "property": "orbital make-up of the electronic states", "method": {"name": "r²SCAN+rVV10, with Löwdin's projections of the states", "program": "our DFT code", "known_error": "In our tests on 61 crystals, our DFT code and VASP agreed within 0.05 eV on a centre and 1 point on a share nine times in ten, but another choice of orbitals often changes a share by 10 to 60% of itself, and typically moves a centre by 0.1 eV, or by 0.3 for an early metal's d and 0.7 for a metal's p."}, "notes": ["Our DFT code projects the states on free atoms' orbitals, made orthogonal by Löwdin's method, and our own script averages over energy, so counts and shares are approximate.", "A shell's centre is the mean energy of the middle 80% of its filled states, over all its element's atoms, and its marks are the means around their 10% and 90% points. Its count includes its share of the bonds, so a formally empty shell has one too.", "Energies are from the valence-band top, and states are counted down to −17 eV. A shell may have gaps between its marks, so its centre is a mean and needn't be a level. Weight in a distant band can pull a mark far out, and the centre too.", "The shares of the highest filled and the lowest empty state are means over any states that are degenerate with them. Those within 0.3 eV can differ, since a flatter band nearby can outweigh that state.", "The rest of the states lies in shells that aren't named, such as most elements' outer s, or in no orbital, as between the atoms. Most metals' empty p shells aren't projected on, so their neighbours' counts and shares take in part of that weight.", "These states are calculated without spin–orbit coupling, which would split Tl 6p.", "The remaining notes are on the crystal's structure and ground state.", "The gap of a halide in r²SCAN+rVV10 is typically 25 to 35% too narrow, by our tests."], "caution": "The crystal's structure or ground state is in some doubt; see the notes after the results.", "structure": {"cell": {"a": 7.041, "b": 7.494, "c": 12.356, "beta": 124.35}, "sites": [["K", "4e", 0.2222, 0.081, 0.7506], ["Na", "2a", 0, 0, 0], ["Tl", "2d", 0.5, 0, 0.5], ["Cl", "4e", 0.1473, 0.1867, 0.4504], ["Cl", "4e", 0.269, 0.7037, 0.4509], ["Cl", "4e", 0.3572, 0.0213, 0.2564]], "relaxed_in": "r²SCAN+rVV10", "starting_structure": "a calculated one from the Alexandria database"}, "values": {"filled_shells": {"K 3p": {"electrons_per_atom": 6.0, "centre_eV": -10.85, "lower_mark_eV": -10.9, "upper_mark_eV": -10.8}, "Tl 6s": {"electrons_per_atom": 1.0, "centre_eV": -5.37, "lower_mark_eV": -12.2, "upper_mark_eV": -4.8}, "Tl 6p": {"electrons_per_atom": 1.3, "centre_eV": null, "lower_mark_eV": null, "upper_mark_eV": -1.8}, "Cl 3p": {"electrons_per_atom": 5.6, "centre_eV": -0.81, "lower_mark_eV": -2.4, "upper_mark_eV": -0.2}}, "shares_within_0.3_eV_of_the_valence_band_top_percent": {"Cl 3p": 98, "the rest": 2}, "shares_within_0.3_eV_of_the_conduction_band_bottom_percent": {"Cl 3p": 44, "Tl 6s": 43, "the rest": 13}, "shares_of_the_highest_filled_state_percent": {"Cl 3p": 98, "the rest": 2}, "shares_of_the_lowest_empty_state_percent": {"Tl 6s": 40, "Cl 3p": 39, "the rest": 21}}, "ground_state": {"method": "r²SCAN+rVV10", "program": "our DFT code", "energy_above_hull_meV_per_atom": 0, "magnetic_order": "none"}, "notes_on_the_results": {"notes": ["Part of Tl 6p lies far down, among the s bands, which pull its lower mark down to −13.3 eV, and can pull its centre too, which comes out at −6.37 eV, so neither is given as a value.", "The highest energy at which K 3p holds most of the states is −10.76 eV, and the next band begins 1.00 eV above that.", "The remaining notes are on the crystal's structure and ground state.", "Learned potentials relaxed some other structures of this formula and put them higher, and DFT didn't calculate them, so one may still be lower."]}, "run_times": {"this_property": ["Our DFT code, r²SCAN+rVV10 single point with density of states (20 atoms, 48 k-points, 384-point k-mesh for the density of states): 83 s on 16 vCPUs (Intel Xeon)."]}}